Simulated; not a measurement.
{"formula": "CaCoGa2", "space_group": "R-3m", "property": "plasma frequency and Fermi velocity", "method": {"name": "r²SCAN", "program": "The DFT code and BoltzTraP2 26.3.1", "known_error": "In our tests on 28 metals, its plasma frequencies missed the measured ones by 13% in the median and were mostly too high, most of all in the magnets Fe and FeSn, at 1.7 and 2.6 times the measured."}, "notes": ["BoltzTraP2 interpolated the bands from 2804 irreducible k-points. The sums over the Fermi surface are at 300 K, without spin–orbit coupling, averaged over magnetic domains. The plasma frequency is Drude's, unscreened. All electrons are taken to have one mean free path λ, which isn't calculated. Correlations that make electrons heavier are left out.", "These are the figures of the magnetic order that is given, and can change much with that order.", "The remaining notes are on the crystal's structure and ground state.", "r²SCAN puts the magnetic metals Cr, Fe and Co too low in energy beside many of their compounds, so one that has been made can seem unstable, most of all where that element is among its competing phases.", "A non-collinear magnetic order, of which none was calculated, may be lower."], "caution": "The crystal's structure or ground state is in some doubt; see the notes after the results.", "structure": {"cell": {"a": 4.08, "c": 15.737}, "sites": [["Ca", "3a", 0, 0, 0], ["Co", "3b", 0, 0, 0.5], ["Ga", "6c", 0, 0, 0.2031]], "relaxed_in": "r²SCAN", "starting_structure": "a calculated one from the Alexandria database"}, "values": {"plasma_frequency_eV": 3.51, "rms_fermi_velocity_1e5_m_per_s": 5.13, "resistivity_times_mean_free_path_1e-16_ohm_m2": 22.9, "lowest_plasma_frequency_eV": 1.25, "highest_plasma_frequency_eV": 4.21, "resistivity_times_mean_free_path_along_best_axis_1e-16_ohm_m2": 16.2, "resistivity_times_mean_free_path_along_worst_axis_1e-16_ohm_m2": 133}, "ground_state": {"method": "r²SCAN", "program": "dft", "energy_above_hull_meV_per_atom": 145, "magnetic_order": "antiferromagnetic"}, "notes_on_the_results": {"notes": ["The plasma frequency is 4.21 eV in the ab plane and 1.25 along c, with a root mean square of 3.51. On their own k-mesh, these sums have 0.34 states per eV and atom at the Fermi level.", "The resistivity times λ is 16.2 × 10⁻¹⁶ Ω m² in the ab plane and 133 along c, with a harmonic mean of 22.9.", "The remaining notes are on the crystal's structure and ground state.", "Another structure of this formula, one built by analogy with a form of CaNiGa₂, in space group Cmcm, lies 18 meV per atom below the crystal.", "Only some starts reach its moments, and DFT often gives such a metal moments that the real one lacks, so this one's may not be real."]}, "run_times": {"this_property": ["r²SCAN single point with band energies, 9 runs (8 atoms, 2,000 k-points, spin-polarised): from 26 s (bands at 320 k-points) to 2.3 min (bands at 1,003 k-points) on 16 vCPUs, summing to 9.6 min.", "BoltzTraP2, band interpolation and Boltzmann transport, 4 runs (8 atoms, 10 bands): from 6 s (144 irreducible k-points) to 43 s (2,804 irreducible k-points) on 4 vCPUs (AMD EPYC), summing to 66 s.", "Together these used 2.6 vCPU-hours."]}}